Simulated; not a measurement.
{"property": "core-level binding energies and their shifts (XPS)", "surface": "amorphous SiO₂ with 2.1 OSiMe₃ and 2.1 OH per nm²", "species": "RuO4 (ruthenium tetroxide), after a reaction on the surface. It has become CH3O4Ru (with CH3 from the slab, bonded to the surface's Si). Within the slab 1 Si–C bond opened.", "structure_from": "r²SCAN+rVV10 in our DFT code relaxed it, after a search with a learned potential. That search was for the whole adsorbate and met this product on the way, so other products may lie lower, and the barrier to it wasn't calculated. In that functional it lies at -2.33 eV from the clean slab and the free adsorbate.", "series": ["Core levels of the products of the adsorption of compounds of Ru on amorphous SiO₂ with 2.1 OSiMe₃ and 2.1 OH per nm², changing the ligands", "Core levels of the products of the adsorption of RuO4 on amorphous SiO₂, changing how the surface is ended"], "slab": "The slab was cut from a glass that the learned potential PET-MAD-S 1.6 quenched from the melt, and that r²SCAN+rVV10 relaxed to zero stress. Its lower part is held, and the cut bonds there are capped with H or OH. That potential chose which silanols to condense, and annealed the top, and r²SCAN+rVV10 then chose among several forms. SiMe₃ took the place of H in half of the silanols. Here its cell has 64 O, 32 Si, 36 H, 9 C and Ru in all, on 1.45 nm², which makes 0.69 of the added species per nm². This is one patch of 1.5 nm² of one glass, whose sites differ from each other and from other patches'. It has strained small rings, and hollows about 5 Å deep. The clean face is metastable, as a rearranged form of a slab of 137 atoms lies about 0.1 eV lower in r²SCAN+rVV10.", "definition": "A binding energy is the energy that takes one electron out of that atom's core shell, with the other electrons relaxed and the nuclei held, as in the main line of an X-ray photoelectron spectrum (XPS). It counts from the clean face's vacuum level, with the substrate's own lines held where they are on the clean face, as spectra are aligned in practice. A measured spectrum counts from the sample's Fermi level, and so lies several eV lower, so it's the distances between the lines here, the substrate's included, that compare with one. A shift is this line less the other, so that a positive one is a higher binding energy. Its initial-state part is the change in the depth of the shell's Kohn–Sham level without a hole, and its final-state part is the rest, which is negative where the hole is better screened. Satellites, multiplets and vibrations are left out.", "method": "Plane-wave PAW DFT in VASP 6.6.1, in r²SCAN, HSE06 and PBEsol, all on that one structure, with a cutoff of 450 eV, real-space projectors, Gaussian smearing of 0.05 eV, the Γ point, and the Coulomb kernel cut off across the vacuum. The PAW files are O, Si_GW, H, C and Ru. Each energy is the difference of two self-consistent total energies, with and without the hole (ΔSCF). The hole is spherical and has no spin, and the rest of the core is frozen. The runs have no spin. The electron leaves the slab. Our own classical correction turns the thin slab, with a hole in every cell, into a thick solid with one hole. It treats the hole as a charge in a layered dielectric (after Komsa and Pasquarello, Phys. Rev. Lett. 110, 095505, 2013), whose permittivity is the slab's own answer to a field in r²SCAN. With a hole the bands' fillings are held, with few or no empty bands, so VASP's warnings of too few bands and of their order are expected. The energy is minimised until a step gains under 3 meV, or for at most 16 steps (twice, if those still gain over 30), in PBEsol from the ground state's orbitals, and then in each other functional from the last one's. That aims at the state which grows out of the ground state, though where the hole pulls an empty level down, electrons can drift into it. Charges are Bader's, from critic2, and count the hole's own. They're only a rough guide to a shift, since a hole makes its atom's basin swell, and the border between two atoms of one element moves easily. So a species' gain of Bader electrons overstates what the hole draws from the slab, most of all where its atom is bonded to the surface. A bond here is a distance within about 0.4 Å of the sum of two covalent radii.", "scale": "The calculation gives only differences, so each functional is made to match one measured line of each element, which no shift depends on: Ru 3d5/2 at 280 eV from the Fermi level in ruthenium (as given by the X-Ray Data Booklet), with HSE06 made to match r²SCAN on RuCp2 gas instead; O 1s at 539.9 eV in H2O gas (as given by Ozaki et al., 2016); Si 2p3/2 at 107.1 eV in SiH4 gas (our estimate from the 107.3 eV that Ozaki et al., 2016 give for Si 2p, which we take for the doublet's centre); C 1s at 290.84 eV in CH4 gas (as given by Wang and Chong, 2025). ", "known_errors": "Our lab check was on OH, water and small molecules on oxides, half of them on TiO₂. r²SCAN missed 14 measured shifts between two lines of one element in one sample by 0.30 eV on average, or 11% of their mean size (HSE06 by 0.31 eV and PBEsol by 0.29 eV), and by 1.1 at most, and had the right sign in 14 of the 14 of 0.2 eV or more. It missed 4 distances between lines of unlike elements by 0.34 eV on average, or 0.16% (HSE06 by 0.26 eV and PBEsol by 0.53 eV), and by 0.5 at most. That met our own marks. It had no case like this one, with such a species on this sort of substrate, so these values' errors may be larger. A transition metal's own line in a compound is less sure: r²SCAN missed 6 measured shifts of Ti, Cr, Fe and Co between gases by 0.45 eV on average, or 18% (HSE06 by 0.30 eV). The scale of Ru is set in a metallic crystal, and carries over to other materials less well. On such scales r²SCAN's binding energies of gases were off from measurements by -0.1 to +0.1 eV for Sn, -1.2 to -0.3 eV for Ti, -1.1 to -0.3 eV for Cr, +0.3 to +0.4 eV for Fe and +0.2 to +0.9 eV for Co (at most 0.3%), and no other element was tested. A distance between such a line and another element's has that error too, and shifts between like compounds should be surer. On the molecules by which we chose the PAW files, r²SCAN's shifts differed on average from those of all-electron PySCF, whose whole core relaxes, by 0.34 eV for Ru (5%; 3 molecules; 0.07 eV in the final-state part alone), 0.03 eV for O (2%; 8 molecules; 0.05 eV in the final-state part alone), 0.18 eV for Si (7%; 6 molecules; 0.11 eV in the final-state part alone) and 0.05 eV for C (1%; 10 molecules; 0.03 eV in the final-state part alone). In tests on a few insulators and semiconductors, a line moved by 0.03 eV on average and 0.16 at most with the holes twice as far apart, at the same coverage (21 holes, in PBEsol); by 0.03 eV on average and 0.10 at most with a thicker slab (9 holes, in PBEsol); by 0.01 eV on average and 0.08 at most with a finer k-mesh (15 holes, in PBEsol); by 0.03 eV on average and 0.13 at most with a cutoff of 600 eV and exact projectors (9 holes, in r²SCAN). Between our thin slabs of one compound, the distance of the substrate's own lines from each other varies by up to about 0.4 eV (0.7 in SrTiO₃). No shift of a surface species from a free molecule was checked against measurements, and such a one also has the error of the face's vacuum level. The lines are for this coverage, and include the field of the species in the other cells. In three PBEsol tests outside metals, a quarter of the coverage moved a line by 0.14 to 0.37 eV, or 14 to 27% of the species' change to the vacuum level. A line also depends on its structure: bonds 0.02 Å shorter moved one molecule's Hf 4f by 0.22 eV.", "substrate": {"about": "Its own lines are of a hole on one atom near the clean slab's middle, which is only 7 Å under its outermost atoms, moved by their initial-state shifts to the mean of that element's atoms there.", "binding_energy_eV": {"Si 2p3/2": {"r²SCAN": 108.38, "HSE06": 108.42, "PBEsol": 108.13}, "O 1s": {"r²SCAN": 537.58, "HSE06": 537.54, "PBEsol": 537.54}}, "standard_deviation_of_those_atoms'_levels_in_r²SCAN_eV": {"Si": 0.18, "O": 0.16}, "electronic_permittivity_in_the_slab's_middle_in_r²SCAN": 2.3, "change_of_the_vacuum_level_from_the_clean_face's_in_r²SCAN_eV": 0.4}, "lines": [{"line": "Ru 3d5/2", "atom": "Ru1", "which_is": "Ru in O4Ru, bonded to 4 O", "atoms_like_it_with_itself": 1, "bond_lengths_ang": {"O": [1.68, 1.68, 1.87, 1.9]}, "height_over_the_clean_face's_outermost_heavy_atom_ang": 0.0, "doubt": "Its energy was slow to settle, probably as electrons drifted into a level that the hole pulls down. So every functional's value may include some or all of that transfer, and a measured line may be split, or lie higher. The functionals differ by over 1 eV, which is far more than usual.", "binding_energy_eV": {"r²SCAN": 290.65, "HSE06": 291.35, "PBEsol": 289.97}, "shifts": [{"from": "free RuO4's Ru bonded to 4 O", "eV": {"r²SCAN": -5.0, "HSE06": -4.86, "PBEsol": -4.87}, "initial-state_part_in_r²SCAN_eV": -3.5, "final-state_part_in_r²SCAN_eV": -1.5}], "in_r²SCAN": {"bader_charge_without_and_with_the_hole_e": [1.91, 1.51], "species'_gain_of_bader_electrons_with_the_hole": 0.47, "correction_for_the_hole's_images_already_included_eV": 2.46}}, {"line": "O 1s", "atom": "O2", "which_is": "O in O4Ru, bonded to Ru, and to Si of the surface", "atoms_like_it_with_itself": 1, "bond_lengths_ang": {"Ru": [1.9], "surface Si": [1.67]}, "height_over_the_clean_face's_outermost_heavy_atom_ang": -1.5, "binding_energy_eV": {"r²SCAN": 536.39, "HSE06": 536.41, "PBEsol": 536.45}, "shifts": [{"from": "the substrate's own line", "eV": {"r²SCAN": -1.19, "HSE06": -1.13, "PBEsol": -1.09}, "initial-state_part_in_r²SCAN_eV": -0.22, "final-state_part_in_r²SCAN_eV": -0.97}, {"from": "free RuO4's O bonded to Ru", "eV": {"r²SCAN": -2.93, "HSE06": -2.97, "PBEsol": -2.96}, "initial-state_part_in_r²SCAN_eV": -2.41, "final-state_part_in_r²SCAN_eV": -0.52}], "in_r²SCAN": {"bader_charge_without_and_with_the_hole_e": [-1.21, -0.76], "species'_gain_of_bader_electrons_with_the_hole": 0.23, "correction_for_the_hole's_images_already_included_eV": 2.46}}, {"line": "O 1s", "atom": "O3", "which_is": "O in O4Ru, bonded to Ru, and to C of the surface", "atoms_like_it_with_itself": 1, "bond_lengths_ang": {"Ru": [1.87], "surface C": [1.42]}, "height_over_the_clean_face's_outermost_heavy_atom_ang": -0.8, "binding_energy_eV": {"r²SCAN": 536.98, "HSE06": 536.98, "PBEsol": 537.08}, "shifts": [{"from": "the substrate's own line", "eV": {"r²SCAN": -0.6, "HSE06": -0.56, "PBEsol": -0.46}, "initial-state_part_in_r²SCAN_eV": 0.48, "final-state_part_in_r²SCAN_eV": -1.08}, {"from": "free RuO4's O bonded to Ru", "eV": {"r²SCAN": -2.33, "HSE06": -2.4, "PBEsol": -2.33}, "initial-state_part_in_r²SCAN_eV": -1.71, "final-state_part_in_r²SCAN_eV": -0.62}], "in_r²SCAN": {"bader_charge_without_and_with_the_hole_e": [-0.9, -0.59], "species'_gain_of_bader_electrons_with_the_hole": 0.3, "correction_for_the_hole's_images_already_included_eV": 2.48}}, {"line": "O 1s", "atom": "O4", "which_is": "O in O4Ru, bonded to Ru", "atoms_like_it_with_itself": 2, "bond_lengths_ang": {"Ru": [1.68]}, "height_over_the_clean_face's_outermost_heavy_atom_ang": -0.2, "binding_energy_eV": {"r²SCAN": 536.5, "HSE06": 536.64, "PBEsol": 536.52}, "shifts": [{"from": "the substrate's own line", "eV": {"r²SCAN": -1.08, "HSE06": -0.9, "PBEsol": -1.02}, "initial-state_part_in_r²SCAN_eV": 0.7, "final-state_part_in_r²SCAN_eV": -1.78}, {"from": "free RuO4's O bonded to Ru", "eV": {"r²SCAN": -2.82, "HSE06": -2.74, "PBEsol": -2.9}, "initial-state_part_in_r²SCAN_eV": -1.49, "final-state_part_in_r²SCAN_eV": -1.33}], "in_r²SCAN": {"bader_charge_without_and_with_the_hole_e": [-0.64, -0.43], "species'_gain_of_bader_electrons_with_the_hole": 0.28, "correction_for_the_hole's_images_already_included_eV": 2.49}}, {"line": "Si 2p3/2", "atom": "Si5", "which_is": "surface Si bonded to O and 2 C, and to O of the species", "atoms_like_it_with_itself": 1, "bond_lengths_ang": {"O": [1.64], "C": [1.84, 1.85], "species O": [1.67]}, "height_over_the_clean_face's_outermost_heavy_atom_ang": -1.6, "binding_energy_eV": {"r²SCAN": 106.35, "HSE06": 106.4, "PBEsol": 106.22}, "shifts": [{"from": "the substrate's own line", "eV": {"r²SCAN": -2.03, "HSE06": -2.02, "PBEsol": -1.91}, "initial-state_part_in_r²SCAN_eV": -1.68, "final-state_part_in_r²SCAN_eV": -0.35}], "in_r²SCAN": {"bader_charge_without_and_with_the_hole_e": [3.0, 2.6], "correction_for_the_hole's_images_already_included_eV": 2.43}}, {"line": "C 1s", "atom": "C6", "which_is": "surface C bonded to 3 H, and to O of the species", "atoms_like_it_with_itself": 1, "bond_lengths_ang": {"H": [1.09, 1.09, 1.09], "species O": [1.42]}, "height_over_the_clean_face's_outermost_heavy_atom_ang": -1.9, "binding_energy_eV": {"r²SCAN": 290.63, "HSE06": 290.68, "PBEsol": 290.52}, "in_r²SCAN": {"bader_charge_without_and_with_the_hole_e": [0.45, -0.6], "correction_for_the_hole's_images_already_included_eV": 2.42}}], "agreement_of_the_functionals": {"shifts_whose_sign_they_agree_on": 8, "shifts_whose_sign_they_disagree_on": 0, "their_mean_span": "0.12 eV, or 5% of the shifts' mean size"}, "clean_face's_top_atoms'_binding_energies_in_r²SCAN_eV": ["C bonded to 3 H and Si, 0.3 Å deep: 289.12", "Si bonded to O and 3 C, 1.4 Å deep: 105.89", "O bonded to H and Si, 3.2 Å deep: 537.10", "O bonded to H and Si, 3.8 Å deep: 538.13", "O bonded to 2 Si, 4.9 Å deep: 537.47", "Si bonded to 4 O, 3.9 Å deep: 107.62", "Si bonded to 4 O, 4.1 Å deep: 108.18"], "structure": {"about": "In Å, with z along the outward normal. The atoms with lines are numbered, and the rest of the species and the slab's nearest atoms follow.", "cell_ang": [[12.048, 0.0, 0.0], [-0.184, 12.041, 0.0], [0.0, 0.0, 24.0]], "atoms": ["Ru1 0.00 0.00 0.00", "O2 -0.07 -1.26 -1.42", "O3 1.51 0.80 -0.74", "O4 -1.29 1.07 -0.16", "Si5 -1.31 -2.36 -1.55", "C6 2.26 0.29 -1.84", "O 0.49 -0.78 1.40", "H 1.63 -0.11 -2.63", "H 2.83 1.14 -2.22", "H 2.96 -0.48 -1.49", "O -2.34 -1.83 -2.72", "C -0.57 -3.94 -2.14", "C -2.27 -2.47 0.03", "H -3.13 -3.13 -0.12", "H -1.34 -4.69 -2.30", "H -0.06 -3.78 -3.09", "H -2.67 -1.49 0.32", "H 0.16 -4.34 -1.43", "H -1.68 -2.85 0.86", "H 1.99 -2.66 -2.48", "H -0.82 3.82 -0.04", "H -3.76 2.58 -0.51", "H -0.57 3.58 -1.76", "Si -2.65 -0.62 -3.71", "O -1.77 0.68 -3.21", "O 0.44 2.29 -3.68", "H 5.17 0.76 -3.33", "H -3.44 2.47 -2.23", "O 5.28 -0.18 -3.12", "H 3.43 -2.35 -3.46", "C -0.96 4.28 -1.02"]}, "run_times": ["the ground state of a slab in VASP, in PBEsol and then r²SCAN and then HSE06, with its answer to a field (142 atoms): 1,095 s on 16 vCPUs (AMD EPYC).", "a core hole of a slab in VASP, in PBEsol and then r²SCAN and then HSE06, 6 runs (142 atoms): 616 to 1,222 s each on 16 vCPUs (AMD EPYC)."]}